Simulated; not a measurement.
{"formula": "YPdPtAl", "space_group": "P6_3mc", "property": "plasma frequency and Fermi velocity", "method": {"name": "r²SCAN", "program": "The DFT code and BoltzTraP2 26.3.1", "known_error": "In our tests on 28 metals, its plasma frequencies missed the measured ones by 13% in the median and were mostly too high, most of all in the magnets Fe and FeSn, at 1.7 and 2.6 times the measured."}, "notes": ["BoltzTraP2 interpolated the bands from 728 irreducible k-points. The sums over the Fermi surface are at 300 K, without spin–orbit coupling. The plasma frequency is Drude's, unscreened. All electrons are taken to have one mean free path λ, which isn't calculated. Correlations that make electrons heavier are left out."], "structure": {"cell": {"a": 4.325, "c": 9.22}, "sites": [["Y", "2b", "1/3", "2/3", 0], ["Pd", "2b", "1/3", "2/3", 0.3302], ["Pt", "2b", "1/3", "2/3", 0.6704], ["Al", "2a", 0, 0, 0.2404]], "relaxed_in": "r²SCAN", "starting_structure": "a calculated one from the Open Quantum Materials Database"}, "values": {"plasma_frequency_eV": 4.75, "rms_fermi_velocity_1e5_m_per_s": 5.48, "resistivity_times_mean_free_path_1e-16_ohm_m2": 13.3, "lowest_plasma_frequency_eV": 4.12, "highest_plasma_frequency_eV": 5.03, "resistivity_times_mean_free_path_along_best_axis_1e-16_ohm_m2": 12.3, "resistivity_times_mean_free_path_along_worst_axis_1e-16_ohm_m2": 15.7}, "ground_state": {"method": "r²SCAN", "program": "dft", "energy_above_hull_meV_per_atom": 12, "magnetic_order": "none"}, "notes_on_the_results": {"notes": ["The plasma frequency is 5.03 eV in the ab plane and 4.12 along c, with a root mean square of 4.75. On their own k-mesh, these sums have 0.54 states per eV and atom at the Fermi level.", "The resistivity times λ is 12.3 × 10⁻¹⁶ Ω m² in the ab plane and 15.7 along c, with a harmonic mean of 13.3."]}, "run_times": {"this_property": ["r²SCAN single point with band energies, 2 runs (8 atoms, 405 k-points): 18 s (bands at 48 k-points) and 23 s (bands at 108 k-points) on 4 vCPUs (AMD EPYC).", "r²SCAN single point with band energies, 5 runs (8 atoms, 405 k-points): from 14 s (bands at 288 k-points) to 25 s (bands at 728 k-points) on 16 vCPUs (AMD EPYC), summing to 89 s.", "BoltzTraP2, band interpolation and Boltzmann transport, 4 runs (8 atoms, 5 bands): from 6 s (48 irreducible k-points) to 11 s (728 irreducible k-points) on 4 vCPUs (AMD EPYC), summing to 34 s.", "Together these used 29 vCPU-minutes."]}}